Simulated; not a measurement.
{"material": "amorphous Zr₀.₆Al₀.₄O₁.₈ on monolayer MoS₂", "family": "amorphous insulators on monolayer channels", "design": {"channel": "MoS2", "host": "Zr", "guest": "Al", "share": 0.4, "nitrogen": 0}, "what": "one periodic stack of amorphous Zr₀.₆Al₀.₄O₁.₈ and monolayer MoS₂, with two interfaces", "formula": "Al16Mo12Zr24H8O76S24", "method": "A stack is periodic, with one perfect trigonal prismatic sheet of 12 formula units between the two faces of a film of the insulator. The film was melted and quenched alone by the learned potential PET-MAD, with every mass set to 25 u, and four hydrogens on each face, which extra anions balance (two H₂O in an oxide). Restraints kept it within 21 Å, the anions apart, and each hydrogen on an anion near its face. That potential, with D3's dispersion, laid the sheet on the film and set the stack's height. Then r²SCAN+rVV10 relaxed its atoms for up to about eight steps at Γ, and r²SCAN at one other k-point lined up the sheet and the film's middle by the potentials at their atoms. The insulator's edges are medians over 6 cells of the glass alone, which PET-MAD quenched and r²SCAN relaxed. They are from PBE0 with 1/ε∞ of exact exchange, in one snapshot of PET-MAD's zero-point and 300 K vibrations. The sheet is cut from the 2H crystal, as r²SCAN+rVV10 relaxes that. Its edges are the free sheet's in HSE06, each moved as spin–orbit coupling moves r²SCAN's. The code is our DFT code, but for the crystal, the spin–orbit shifts and the glass's ε∞, which are VASP's.", "check_against_measurements": {"summary": "This method failed its check, against 20 barriers for holes by photoemission on MoS₂ and WS₂ of one or more layers. A change of insulator was 1.31 eV off (root mean square), where 0.5 was allowed and predicting no change gives 1.28. The values were 1.0 eV off, and the worst, one each of TiO₂ and ZnO, 2.5 eV. Three changes of channel on silica were 0.95 eV off, against 0.57. Six conduction edges by internal photoemission were from 0.4 eV too low to 1.4 eV too high. These figures are from before hydrogen was tethered to the anions in the melt. The channel's gap, which the barrier for electrons subtracts, is unchecked, as are the density, the permittivity and the bonds.", "properties": {}}, "caveats": ["The barriers rest on the dipoles of the film's faces, which the potential and the assumed amount of hydrogen set, and the standard errors leave that out. The potential feels no long-range field, and nothing keeps a film unpolarised. So a stack's barriers are for the film's middle, between faces whose own can differ by 2 eV. An insulator that is grown on a sheet may meet it quite differently, and its screening of the sheet's gap isn't included.", "A stack has a gap if r²SCAN gives it over 0.3 eV at its one k-point. The others are averaged in, and the mean is unsound if they are the majority.", "By our own rule, a cell is partly crystallised if its cations' strongest Bragg peak is over half a perfect crystal's. Glassy ones have 0.15 to 0.4 of it, and some lie between.", "The hybrid's gaps of these glasses can miss those of real films by about 2 eV either way. Silica's is 9.9 eV against a measured 8.9 (Afanas'ev and Stesmans, 2000).", "The quick quench leaves defects in some films, such as molecules of water, or silicon with under four anions."], "against_photoemission": "This very pair wasn't compared. In the check's ZrO₂ on monolayer MoS₂, the barrier for holes is 1.51 eV below one group's measured value. In the check's ZrO₂ on multilayer MoS₂, the barrier for holes is 0.23 eV above one group's measured value. Those two groups' measurements conflict by about 1.7 eV, once the calculated change with thickness is allowed for. This design may miss by another amount.", "this_stack": {"electron_barrier_ev": 2.53, "hole_barrier_ev": 1.461, "r2scan_gap_at_one_k_point_ev": 1.945}, "mean_of_all_stacks": {"electron_barrier_ev": 2.16, "hole_barrier_ev": 1.831, "percent_with_a_gap": 100.0}, "partly_crystallised": false, "strongest_bragg_peak_of_the_cations": 0.325, "closest_pair_across_without_hydrogen": {"atoms": "S–O", "angstrom": 2.98}, "hydrogens_on_no_anion": 0, "oxygens_with_two_or_more_hydrogens": 1, "quench_ps": 13.8, "structure_from_learned_potential": {"lattice_angstrom": [[11.0, 0.0, 0.0], [-5.5, 9.526, 0.0], [0.0, 0.0, 24.014]], "sites_fractional": [["Mo", 0.1857, 0.6743, 0.0636], ["S", 0.8517, 0.3405, 0.9984], ["S", 0.8518, 0.3405, 0.1279], ["Mo", 0.3533, 0.0076, 0.0632], ["S", 0.0188, 0.6728, 0.9985], ["S", 0.0182, 0.674, 0.1279], ["Mo", 0.1874, 0.1747, 0.0619], ["S", 0.8523, 0.8396, 0.9976], ["S", 0.8516, 0.84, 0.127], ["Mo", 0.3528, 0.5067, 0.063], ["S", 0.0191, 0.1744, 0.9977], ["S", 0.0209, 0.1733, 0.1261], ["Mo", 0.5197, 0.8418, 0.0632], ["S", 0.1843, 0.507, 0.9993], ["S", 0.1856, 0.507, 0.1278], ["Mo", 0.5199, 0.3412, 0.0627], ["S", 0.1865, 0.0067, 0.998], ["S", 0.185, 0.0077, 0.1271], ["Mo", 0.6871, 0.6731, 0.0628], ["S", 0.3543, 0.3421, 0.9975], ["S", 0.3532, 0.3404, 0.1272], ["Mo", 0.8521, 0.0061, 0.0622], ["S", 0.5216, 0.6753, 0.9993], ["S", 0.5202, 0.6748, 0.1269], ["Mo", 0.6858, 0.1743, 0.0631], ["S", 0.3525, 0.8403, 0.9987], ["S", 0.3529, 0.8415, 0.1282], ["Mo", 0.8514, 0.5064, 0.0632], ["S", 0.5196, 0.1741, 0.9983], ["S", 0.5197, 0.175, 0.1278], ["Mo", 0.0181, 0.8397, 0.0626], ["S", 0.6865, 0.5069, 0.9982], ["S", 0.6852, 0.5069, 0.128], ["Mo", 0.0178, 0.34, 0.0631], ["S", 0.6853, 0.0077, 0.9981], ["S", 0.687, 0.0082, 0.1276], ["O", 0.626, 0.2781, 0.4004], ["O", 0.9786, 0.6905, 0.7054], ["O", 0.2402, 0.8151, 0.6212], ["Al", 0.5034, 0.1368, 0.5593], ["Zr", 0.6043, 0.7404, 0.5368], ["Al", 0.7064, 0.8929, 0.3771], ["Zr", 0.8373, 0.1712, 0.3131], ["O", 0.1591, 0.3109, 0.6544], ["O", 0.2655, 0.0664, 0.4696], ["Al", 0.3027, 0.7081, 0.5931], ["O", 0.5582, 0.5764, 0.5848], ["O", 0.2456, 0.5602, 0.3306], ["O", 0.349, 0.4909, 0.728], ["Zr", 0.4442, 0.036, 0.3034], ["O", 0.0985, 0.0702, 0.5585], ["Zr", 0.0493, 0.4934, 0.3796], ["O", 0.9003, 0.5651, 0.5115], ["O", 0.4181, 0.8533, 0.2909], ["O", 0.1819, 0.1666, 0.3359], ["O", 0.6611, 0.4446, 0.2877], ["Al", 0.732, 0.3019, 0.6133], ["O", 0.4202, 0.7722, 0.5376], ["Zr", 0.7794, 0.8275, 0.7714], ["Zr", 0.1579, 0.9116, 0.5426], ["O", 0.8186, 0.9683, 0.7069], ["O", 0.3784, 0.0537, 0.3805], ["O", 0.6014, 0.1048, 0.6072], ["Al", 0.3078, 0.4633, 0.2911], ["O", 0.3314, 0.0592, 0.5841], ["O", 0.0185, 0.2858, 0.3583], ["Zr", 0.7603, 0.5416, 0.7211], ["O", 0.5531, 0.738, 0.3545], ["O", 0.2491, 0.6394, 0.7994], ["Al", 0.4531, 0.1768, 0.4378], ["O", 0.9915, 0.7948, 0.5936], ["O", 0.6362, 0.8313, 0.6191], ["Zr", 0.1441, 0.0245, 0.2825], ["O", 0.7671, 0.7255, 0.6809], ["O", 0.7554, 0.6396, 0.7869], ["Zr", 0.0089, 0.6386, 0.6295], ["Al", 0.1184, 0.2217, 0.3887], ["Zr", 0.0128, 0.4614, 0.5129], ["O", 0.817, 0.8571, 0.5421], ["O", 0.0069, 0.8542, 0.4695], ["Al", 0.2237, 0.4789, 0.6782], ["Zr", 0.2176, 0.2324, 0.4982], ["Zr", 0.6927, 0.0328, 0.6737], ["O", 0.5633, 0.7469, 0.7394], ["O", 0.0761, 0.3025, 0.5278], ["O", 0.9777, 0.9216, 0.7888], ["O", 0.4496, 0.4606, 0.82], ["O", 0.9657, 0.9547, 0.2393], ["Al", 0.8997, 0.9593, 0.4788], ["O", 0.1259, 0.5758, 0.5782], ["Zr", 0.7279, 0.175, 0.4543], ["Zr", 0.8467, 0.6548, 0.4533], ["O", 0.8131, 0.9761, 0.3189], ["Al", 0.5355, 0.4272, 0.5442], ["O", 0.6501, 0.1788, 0.2961], ["O", 0.4538, 0.3286, 0.4709], ["O", 0.8396, 0.2945, 0.5562], ["O", 0.9021, 0.3573, 0.4403], ["O", 0.33, 0.0694, 0.2511], ["Zr", 0.4826, 0.5056, 0.4254], ["Zr", 0.8822, 0.9045, 0.631], ["O", 0.695, 0.0496, 0.3906], ["O", 0.7286, 0.1228, 0.7725], ["O", 0.3279, 0.787, 0.402], ["O", 0.2216, 0.8048, 0.4932], ["Zr", 0.5409, 0.6388, 0.6682], ["O", 0.0836, 0.0077, 0.6738], ["O", 0.2595, 0.3562, 0.4276], ["O", 0.4649, 0.5878, 0.2526], ["Al", 0.9103, 0.1788, 0.555], ["O", 0.4532, 0.6479, 0.4633], ["O", 0.8686, 0.0825, 0.6147], ["Zr", 0.4294, 0.3339, 0.7564], ["Al", 0.6989, 0.3427, 0.3326], ["O", 0.2152, 0.8955, 0.7408], ["O", 0.3765, 0.1846, 0.6795], ["O", 0.252, 0.1668, 0.7731], ["Al", 0.7583, 0.2885, 0.7514], ["Al", 0.3906, 0.7349, 0.3435], ["O", 0.167, 0.5491, 0.4553], ["O", 0.5334, 0.115, 0.4888], ["O", 0.7696, 0.8399, 0.4332], ["O", 0.5591, 0.4721, 0.692], ["O", 0.1177, 0.5556, 0.691], ["O", 0.7741, 0.2495, 0.6804], ["O", 0.3616, 0.5952, 0.8912], ["O", 0.6287, 0.7963, 0.8375], ["Zr", 0.6196, 0.5867, 0.3082], ["Zr", 0.0917, 0.6381, 0.7592], ["Zr", 0.4269, 0.6216, 0.7995], ["O", 0.4304, 0.4533, 0.339], ["Al", 0.1275, 0.0003, 0.7486], ["Al", 0.3245, 0.7152, 0.4707], ["O", 0.1226, 0.8791, 0.3358], ["O", 0.0403, 0.1052, 0.4441], ["O", 0.8973, 0.4626, 0.7681], ["Zr", 0.188, 0.8779, 0.4133], ["O", 0.3531, 0.6167, 0.6368], ["O", 0.9149, 0.1925, 0.2379], ["O", 0.6865, 0.5825, 0.3853], ["O", 0.8158, 0.4806, 0.6378], ["O", 0.8776, 0.3959, 0.3296], ["O", 0.4947, 0.9519, 0.7014], ["O", 0.6223, 0.3296, 0.7579], ["O", 0.0011, 0.6482, 0.4022], ["O", 0.8131, 0.0725, 0.4968], ["O", 0.6412, 0.5736, 0.4922], ["Zr", 0.3481, 0.9838, 0.6762], ["O", 0.3484, 0.324, 0.5646], ["O", 0.6005, 0.3212, 0.5701], ["Zr", 0.228, 0.1897, 0.6301], ["O", 0.2055, 0.3415, 0.2429], ["H", 0.894, 0.9506, 0.2653], ["H", 0.1049, 0.3038, 0.2414], ["H", 0.4641, 0.616, 0.2145], ["H", 0.9285, 0.1188, 0.2223], ["H", 0.3629, 0.5156, 0.9077], ["H", 0.6566, 0.0648, 0.7985], ["H", 0.6478, 0.7927, 0.8764], ["H", 0.2693, 0.5827, 0.8971]]}, "structure_after_r2scan": {"lattice_angstrom": [[11.0, 0.0, 0.0], [-5.5, 9.526, 0.0], [0.0, 0.0, 24.014]], "sites_fractional": [["Mo", 0.1926, 0.6645, 0.0671], ["S", 0.8591, 0.3307, 0.0016], ["S", 0.8587, 0.3309, 0.1319], ["Mo", 0.3592, 0.9974, 0.0668], ["S", 0.0261, 0.6637, 0.0017], ["S", 0.0256, 0.6645, 0.1319], ["Mo", 0.1933, 0.164, 0.066], ["S", 0.8594, 0.8303, 0.0007], ["S", 0.8582, 0.8295, 0.1309], ["Mo", 0.3588, 0.4968, 0.0663], ["S", 0.0259, 0.1642, 0.0012], ["S", 0.0269, 0.1629, 0.1303], ["Mo", 0.5258, 0.8318, 0.0663], ["S", 0.1906, 0.4967, 0.0023], ["S", 0.1924, 0.4967, 0.1321], ["Mo", 0.5261, 0.3307, 0.0665], ["S", 0.1929, 0.997, 0.0013], ["S", 0.1916, 0.997, 0.1315], ["Mo", 0.6935, 0.6638, 0.0659], ["S", 0.3598, 0.331, 0.0011], ["S", 0.3595, 0.3306, 0.1314], ["Mo", 0.8588, 0.9964, 0.066], ["S", 0.5269, 0.6648, 0.0018], ["S", 0.5269, 0.6654, 0.1302], ["Mo", 0.6927, 0.1643, 0.0666], ["S", 0.3585, 0.8307, 0.0016], ["S", 0.3597, 0.8314, 0.132], ["Mo", 0.8593, 0.4972, 0.0667], ["S", 0.5258, 0.1637, 0.0016], ["S", 0.5263, 0.1644, 0.1318], ["Mo", 0.0254, 0.8306, 0.0663], ["S", 0.6931, 0.4967, 0.0012], ["S", 0.6924, 0.4974, 0.1317], ["Mo", 0.0249, 0.3301, 0.0669], ["S", 0.6923, 0.9978, 0.0012], ["S", 0.6927, 0.9972, 0.1315], ["O", 0.6285, 0.2902, 0.4031], ["O", 0.9857, 0.6947, 0.7101], ["O", 0.2519, 0.8149, 0.63], ["Al", 0.4994, 0.1458, 0.5605], ["Zr", 0.6042, 0.7524, 0.533], ["Al", 0.6912, 0.8863, 0.3766], ["Zr", 0.8238, 0.1633, 0.3141], ["O", 0.1587, 0.3118, 0.6535], ["O", 0.2624, 0.0862, 0.468], ["Al", 0.3056, 0.7142, 0.5919], ["O", 0.5582, 0.5873, 0.5807], ["O", 0.2338, 0.5524, 0.3277], ["O", 0.3514, 0.496, 0.7262], ["Zr", 0.4177, 0.0149, 0.3026], ["O", 0.0971, 0.0803, 0.5573], ["Zr", 0.0388, 0.4975, 0.3772], ["O", 0.8955, 0.5725, 0.5027], ["O", 0.4189, 0.8444, 0.2825], ["O", 0.1579, 0.1076, 0.3569], ["O", 0.651, 0.435, 0.2866], ["Al", 0.7324, 0.3147, 0.6131], ["O", 0.4146, 0.7839, 0.5341], ["Zr", 0.7822, 0.8335, 0.7701], ["Zr", 0.1535, 0.9261, 0.534], ["O", 0.8182, 0.9715, 0.7047], ["O", 0.3889, 0.0665, 0.3833], ["O", 0.596, 0.1147, 0.6093], ["Al", 0.2924, 0.4446, 0.2956], ["O", 0.3241, 0.0559, 0.5822], ["O", 0.015, 0.2788, 0.3538], ["Zr", 0.7618, 0.5465, 0.719], ["O", 0.5398, 0.7268, 0.3532], ["O", 0.2494, 0.6361, 0.8012], ["Al", 0.4533, 0.1902, 0.4391], ["O", 0.005, 0.8085, 0.5919], ["O", 0.6333, 0.8384, 0.6167], ["Zr", 0.1621, 0.0562, 0.2796], ["O", 0.7725, 0.7303, 0.677], ["O", 0.7558, 0.645, 0.7842], ["Zr", 0.022, 0.6583, 0.6326], ["Al", 0.1077, 0.2154, 0.39], ["Zr", 0.0089, 0.4717, 0.5113], ["O", 0.8188, 0.8624, 0.5415], ["O", 0.0016, 0.868, 0.4619], ["Al", 0.2256, 0.4802, 0.6763], ["Zr", 0.2141, 0.2491, 0.4983], ["Zr", 0.6966, 0.0419, 0.6726], ["O", 0.5668, 0.7496, 0.7373], ["O", 0.073, 0.3165, 0.529], ["O", 0.9799, 0.9292, 0.7873], ["O", 0.4575, 0.468, 0.8175], ["O", 0.9749, 0.9569, 0.2432], ["Al", 0.8897, 0.9664, 0.4786], ["O", 0.1258, 0.595, 0.5743], ["Zr", 0.7221, 0.1803, 0.4538], ["Zr", 0.8429, 0.6649, 0.4468], ["O", 0.7999, 0.967, 0.3188], ["Al", 0.5342, 0.4366, 0.5415], ["O", 0.6324, 0.1635, 0.301], ["O", 0.4523, 0.3427, 0.4706], ["O", 0.8351, 0.3039, 0.5552], ["O", 0.903, 0.3584, 0.4387], ["O", 0.3509, 0.1073, 0.2502], ["Zr", 0.479, 0.5177, 0.4234], ["Zr", 0.8844, 0.9119, 0.629], ["O", 0.6907, 0.0482, 0.3924], ["O", 0.7313, 0.127, 0.772], ["O", 0.3301, 0.7954, 0.3944], ["O", 0.2241, 0.8291, 0.4818], ["Zr", 0.5438, 0.646, 0.6647], ["O", 0.0798, 0.013, 0.673], ["O", 0.2527, 0.3603, 0.4244], ["O", 0.4361, 0.5596, 0.2509], ["Al", 0.9062, 0.1886, 0.5546], ["O", 0.4459, 0.656, 0.4615], ["O", 0.8683, 0.0897, 0.6135], ["Zr", 0.4291, 0.3411, 0.7528], ["Al", 0.6852, 0.3314, 0.3324], ["O", 0.2275, 0.9188, 0.7396], ["O", 0.3788, 0.1929, 0.6771], ["O", 0.2503, 0.1791, 0.7712], ["Al", 0.7541, 0.2897, 0.7509], ["Al", 0.3807, 0.7294, 0.3375], ["O", 0.16, 0.5635, 0.4525], ["O", 0.5314, 0.1267, 0.4902], ["O", 0.7527, 0.842, 0.436], ["O", 0.563, 0.4798, 0.6883], ["O", 0.1157, 0.5502, 0.6912], ["O", 0.7748, 0.2588, 0.6796], ["O", 0.372, 0.5793, 0.8916], ["O", 0.6319, 0.8007, 0.8362], ["Zr", 0.607, 0.575, 0.3045], ["Zr", 0.0859, 0.622, 0.7612], ["Zr", 0.431, 0.6271, 0.798], ["O", 0.4222, 0.4405, 0.3393], ["Al", 0.1304, 0.0099, 0.747], ["Al", 0.3202, 0.7311, 0.4653], ["O", 0.1877, 0.8995, 0.3186], ["O", 0.0282, 0.1199, 0.4497], ["O", 0.8928, 0.4578, 0.7706], ["Zr", 0.1888, 0.9069, 0.4043], ["O", 0.3515, 0.6142, 0.6329], ["O", 0.9083, 0.1864, 0.2388], ["O", 0.6833, 0.5929, 0.3806], ["O", 0.827, 0.4952, 0.6363], ["O", 0.8653, 0.3864, 0.3296], ["O", 0.5046, 0.9615, 0.7044], ["O", 0.6205, 0.334, 0.7552], ["O", 0.9961, 0.6594, 0.3927], ["O", 0.8014, 0.0753, 0.4993], ["O", 0.6388, 0.5843, 0.488], ["Zr", 0.3595, 0.9935, 0.6764], ["O", 0.3475, 0.3317, 0.5644], ["O", 0.5981, 0.3315, 0.5708], ["Zr", 0.2274, 0.1914, 0.6286], ["O", 0.1871, 0.2792, 0.2645], ["H", 0.8996, 0.9466, 0.269], ["H", 0.092, 0.2584, 0.2536], ["H", 0.4367, 0.6111, 0.2182], ["H", 0.9041, 0.1057, 0.2207], ["H", 0.3777, 0.4938, 0.8927], ["H", 0.6541, 0.0646, 0.7953], ["H", 0.6515, 0.7928, 0.8747], ["H", 0.2775, 0.5552, 0.9015]]}, "definitions": "The barrier for holes is the channel's valence edge less the insulator's, and that for electrons is the insulator's conduction edge less the channel's. By our own rule, the glass's valence edge passes over one filled level for every 20 anions, which in oxides usually puts it 0.2 to 0.7 eV under the highest, and with nitrogen can put it further. Its conduction edge passes over up to as many empty levels that are spread over fewer than ten atoms.", "run_times": ["r²SCAN and HSE06 on the channel in our DFT code, 2 runs (3 to 12 atoms): 8 to 30 s each on 16 vCPUs (AMD EPYC, Intel Xeon).", "melt, quench and vibrations of the glass with PET-MAD, 6 runs (112 atoms): 2,454 to 3,212 s each on 4 vCPUs (AMD EPYC).", "r²SCAN relaxation of the glass in our DFT code, 6 runs (112 atoms): 98 to 473 s each on 16 vCPUs (AMD EPYC, Intel Xeon).", "levels of the glass in our DFT code, once with HSE06 and twice with dielectric-dependent PBE0, 6 runs (112 atoms): 279 to 484 s each on 16 vCPUs (AMD EPYC, Intel Xeon).", "melt and quench of the film with PET-MAD, 16 runs (124 atoms): 737 to 2,290 s each on 4 vCPUs (AMD EPYC, Intel Xeon).", "relaxation of the sheet on the film with PET-MAD and D3, 16 runs (160 atoms): 459 to 663 s each on 4 vCPUs (AMD EPYC).", "r²SCAN+rVV10 relaxation of the stack in our DFT code, 16 runs (160 atoms): 52 to 189 s each on 16 vCPUs (AMD EPYC, Intel Xeon)."]}